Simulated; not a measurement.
{"formula": "BP", "space_group": "F-43m", "property": "a dopant's or impurity's charge states, levels and formation energy", "of": {"defect": "interstitial Cr"}, "series": ["Guests between the atoms in BP (F-43m)", "Cr between the atoms in different crystals"], "results": {"r²SCAN": {"method": {"name": "r²SCAN supercell at one k-point, searched from several starting structures in PBEsol, corrected for its size, and set against HSE06's band edges, with the energies of the states that are stable or nearly so from a larger supercell of 128 atoms at four k-points", "program": "VASP 6.6.1 for the supercells and the alignment of the band edges, and our DFT code for the host's permittivities, gap in HSE06 and competing phases, with our own scripts for the search, the relaxations and the size correction", "known_error": "As it's run here, against 10 measured levels of interstitials (all in Si or Ge), this method was 0.08 eV off on average, or 7% of the gap (18% at worst), where guessing mid-gap is 27% off. Any that it didn't find in the gap (2) count as at its edge. That passed our mark. The tests of the method as it's run here weren't blind: the calculation, and our rules for which values count, were refined after results on those cases had been seen, though nothing was fitted to them. Formation energies were checked only for 8 interstitial 3d metals in Si, and were 0.43 eV (16%) from measured ones on average, and mostly too low.", "formation_energies": "They are VASP's, all lowered by 0.02 eV, which is our DFT code's difference from it on single points at a charge of 0, each with its own elements. That is because VASP's PAW files here are lighter."}, "values": {"host_band_gap_in_HSE06_eV": 1.96, "stable_charges": [2, 1, 0], "transition_levels": [{"charges": "+2/+1", "above_valence_band_eV": 0.1, "below_conduction_band_eV": 1.87}, {"charges": "+1/0", "above_valence_band_eV": 0.76, "below_conduction_band_eV": 1.21}], "formation_energy_with_fermi_level_at_valence_band_top_eV": {"+3": 4.4, "+2": 3.77, "+1": 3.86, "0": 4.62, "-1": 6.59, "-2": 9.23}, "formation_energy_with_fermi_level_in_mid_gap_eV": 4.62, "growth_for_these_energies": {"favours_the_defect": "most", "chemical_potentials_from_elements_at_0_K_eV": {"Cr": -0.51}, "in_equilibrium_with": ["solid CrB from the Materials Project", "solid CrP from the Materials Project"]}, "unpaired_electrons": {"+2": 2, "+1": 1, "0": 0}, "capture_of_a_carrier": {"check_of_the_relaxation_energy": {"method": "r²SCAN in VASP, on its own structures, corrected for each cell's size", "in_the_first_supercell_at_one_k_point_eV": 0.09, "in_128_atoms_with_four_k_points_eV": 0.11}, "charge_before": 1, "captures": "electron", "zero_phonon_line_eV": 1.21, "relaxation_energy_eV": 0.09, "mean_phonon_energy_meV": 59, "huang_rhys_factor": 1.5, "classical_barrier_to_nonradiative_capture_eV": 3.46, "emission_peak_if_radiative_eV": 1.12, "emission_width_at_300_K_eV": 0.19}}, "bader_charges": {"method": "Bader's partition of r²SCAN's density in our DFT code, on VASP's structures and spins, in units of e. They are usually much smaller than formal charges.", "by_the_cell's_charge": {"+2": {"guest": 0.91, "nearest_neighbours": [{"element": "B", "count": 4, "mean_charge": 0.3, "in_the_perfect_crystal": 0.67}, {"element": "P", "count": 6, "mean_charge": -0.72, "in_the_perfect_crystal": -0.67}]}, "+1": {"guest": 0.79, "nearest_neighbours": [{"element": "B", "count": 4, "mean_charge": 0.33, "in_the_perfect_crystal": 0.67}, {"element": "P", "count": 6, "mean_charge": -0.73, "in_the_perfect_crystal": -0.67}]}, "0": {"guest": 0.67, "nearest_neighbours": [{"element": "B", "count": 4, "mean_charge": 0.38, "in_the_perfect_crystal": 0.67}, {"element": "P", "count": 6, "mean_charge": -0.73, "in_the_perfect_crystal": -0.67}]}}}, "second_code": {"method": "Our DFT code repeated the stable states in r²SCAN as single points on VASP's structures and spins, with its own PAW files and its own energies of the elements. It then searched each for a lower electronic state, with the spin free and the atoms held. The structures, the band edges, any change in a larger supercell and any hydrogen-like estimate are taken from the first calculation, so those aren't checked.", "levels_above_valence_band": {"(+2/+1)": {"VASP_eV": 0.1, "dft_eV": 0.1, "difference_as_percent_of_the_gap": 0.4}, "(+1/0)": {"VASP_eV": 0.76, "dft_eV": 0.75, "difference_as_percent_of_the_gap": -0.1}}, "formation_energy_from_the_elements_in_mid_gap": {"VASP_eV": 4.12, "dft_eV": 4.11, "difference_as_percent": -0.4}, "search_by_charge": {"+2": "It found no state more than 0.05 eV lower.", "+1": "It found no state more than 0.05 eV lower.", "0": "It found no state more than 0.05 eV lower."}}, "g0w0": {"method": "Our DFT code ran G₀W₀ from r²SCAN, without spin–orbit coupling, on the host's own cell, with a k-mesh of 5×5×5, and on the defect's closed shells, with the supercell's 54 sites and one k-point. A closed shell's quasiparticle gives the level with the atoms held, and our own code corrects that for the cell's size, taking its charge as a point. VASP's energy of the relaxation that follows is added where an electron leaves, and subtracted where one arrives. A level that takes several electrons at once is the mean of its steps. These levels weren't converged in the cell's size or checked against measurements, and a d or f level can depend strongly on the functional from which G₀W₀ starts.", "host's_gap_eV": 2.15, "levels": {"(+1/0)": {"r²SCAN's_level_as_percent_of_HSE06's_gap": 39, "G₀W₀'s_level_above_its_valence_band_eV": 0.83, "as_percent_of_its_gap": 39, "steps": [{"from_charge": 0, "to_charge": 1, "G₀W₀'s_level_with_the_atoms_held_eV": 0.81, "r²SCAN's_relaxation_energy_eV": 0.1, "change_in_a_larger_supercell_eV": -0.08}]}}}}, "HSE06": {"method": {"name": "HSE06 supercell at one k-point, with the atoms relaxed from where r²SCAN left them after a search in PBEsol, and also from where the other hybrid did, and corrected for its size, with r²SCAN's changes of energy in a larger supercell of 128 atoms at four k-points", "program": "Our DFT code, after the semilocal runs in VASP 6.6.1, with our own scripts for the search, the relaxations and the size correction", "known_error": "As it's run here, against 9 measured levels of interstitials (all in Si or Ge), this method was 0.13 eV off on average, or 12% of the gap (28% at worst), where guessing mid-gap is 26% off. Any that it didn't find in the gap (2) count as at its edge. That missed our pass mark, since it lacked over a fifth of the levels. It gave no value for 1 more. The tests of the method as it's run here weren't blind: the calculation, and our rules for which values count, were refined after results on those cases had been seen, though nothing was fitted to them."}, "values": {"host_band_gap_eV": 1.96, "stable_charges": [2, 1, 0], "transition_levels": [{"charges": "+2/+1", "above_valence_band_eV": 0.11, "below_conduction_band_eV": 1.85}, {"charges": "+1/0", "above_valence_band_eV": 0.78, "below_conduction_band_eV": 1.18}], "capture_of_a_carrier": {"check_of_the_relaxation_energy": {"method": "r²SCAN in VASP, on its own structures, corrected for each cell's size", "in_the_first_supercell_at_one_k_point_eV": 0.09, "in_128_atoms_with_four_k_points_eV": 0.11}, "charge_before": 1, "captures": "electron", "zero_phonon_line_eV": 1.18, "relaxation_energy_eV": 0.1, "mean_phonon_energy_meV": 58, "huang_rhys_factor": 1.7, "classical_barrier_to_nonradiative_capture_eV": 3.06, "emission_peak_if_radiative_eV": 1.09, "emission_width_at_300_K_eV": 0.2}}}, "DD-RSH-CAM": {"method": {"name": "DD-RSH-CAM supercell at one k-point, with the atoms relaxed from where r²SCAN left them after a search in PBEsol, and also from where the other hybrid did, and corrected for its size, with r²SCAN's changes of energy in a larger supercell of 128 atoms at four k-points", "program": "Our DFT code, after the semilocal runs in VASP 6.6.1, with our own scripts for the search, the relaxations and the size correction", "known_error": "As it's run here, against 9 measured levels of interstitials (all in Si or Ge), this method was 0.23 eV off on average, or 20% of the gap (54% at worst), and mostly too high, where guessing mid-gap is 26% off. Any that it didn't find in the gap (2) count as at its edge. That missed our pass mark, since it lacked over a fifth of the levels. It gave no value for 1 more. The tests of the method as it's run here weren't blind: the calculation, and our rules for which values count, were refined after results on those cases had been seen, though nothing was fitted to them."}, "values": {"host_band_gap_eV": 1.95, "stable_charges": [2, 1, 0], "transition_levels": [{"charges": "+2/+1", "above_valence_band_eV": 0.15, "below_conduction_band_eV": 1.81}, {"charges": "+1/0", "above_valence_band_eV": 1.49, "below_conduction_band_eV": 0.47}]}}}, "agreement": "The functionals r²SCAN, HSE06 and DD-RSH-CAM agree that this defect can turn positive (a donor level), and that it is stable at a charge of +2, +1 and 0. A level counts here however deep it is, and needn't dope the crystal. Of the levels that can be compared, (+1/0) differs most: r²SCAN, HSE06 and DD-RSH-CAM put it 39%, 40% and 76% of the way up their gaps, and differ by 37% of the gap. These results aren't independent: the hybrids start from r²SCAN's structures and spins, or from each other's, and try no other charge, and r²SCAN takes HSE06's band edges. At a charge of +2 their spins differ, with a net moment of 2 μB in r²SCAN, 4 μB in HSE06 and 4 μB in DD-RSH-CAM. At a charge of +1 their spins differ, with a net moment of 1 μB in r²SCAN, 1 μB in HSE06 and 5 μB in DD-RSH-CAM.", "formation_energy_from_the_elements_in_mid_gap": {"about": "The guest comes from its element at 0 K, and any atom that it replaces returns to its own, so no compound limits their chemical potentials. The Fermi level is in the middle of HSE06's gap, and each method has its own lowest charge there. The elements have r²SCAN's structures and magnetic orders in each method, but for weak moments and moves worth under 0.05 eV, and any change that r²SCAN found in a larger supercell is added in each, unless the notes on HSE06 say otherwise. Unless it's noted otherwise, the r²SCAN and rev-vdW-DF2 values are VASP's, shifted by our DFT code's difference from it on single points in r²SCAN. The HSE06 value comes from the same code and supercells as its levels, with no dispersion forces. The rev-vdW-DF2 value comes from single points in VASP on r²SCAN's structures and spins, at each charge within 0.5 eV of the lowest in r²SCAN. HSE06's and rev-vdW-DF2's formation energies haven't been checked against measurements. HSE06's value rests on elemental Cr, and a hybrid is poorly suited to a magnetic metal.", "r²SCAN": {"program": "VASP, shifted towards our DFT code", "charge": 0, "energy_eV": 4.11}, "HSE06": {"program": "our DFT code", "charge": 0, "energy_eV": 4.43, "by_charge_with_fermi_level_at_valence_band_top_eV": {"+2": 3.54, "+1": 3.65, "0": 4.43}}, "rev-vdW-DF2": {"program": "VASP, shifted towards our DFT code", "charge": 0, "energy_eV": 3.72}, "agreement": {"on_the_sign": "they agree", "spread_eV": 0.71, "spread_as_percent_of_the_mean_size": 17}}, "explaining_quantities": {"about": "These are for the first supercell, and the charges that came out stable, except those whose energy is only an estimate. Each functional relaxes from the last one's structure, and stops once it's predicted to gain under 8 meV more (16 in r²SCAN, after its first step), so distances may be a few hundredths of an Å off its own minimum, or still the last one's. One k-point can split bonds that should be equal, by as much as 6% for a soft centre in a narrow gap, and so a splitting of that size doesn't show a real distortion. A guest's move off its site may be false too. Orbitals are Kohn–Sham ones at the supercell's one k-point, which misses the band edges, and count from that functional's own valence-band top with no correction for the cell's charge, so they aren't transition levels. The nearest atoms needn't all be bonded.", "host_band_edges_on_r²SCAN's_structure_with_the_mean_potentials_aligned": {"r²SCAN": {"valence_band_top_eV": 0.0, "conduction_band_bottom_eV": 1.44}, "HSE06": {"valence_band_top_eV": -0.38, "conduction_band_bottom_eV": 1.58}}, "host_static_permittivity_in_r²SCAN_principal_values": [8.8, 8.8, 8.8], "r²SCAN": {"moments_and_shares": "within VASP's atomic spheres", "by_charge": {"+2": {"no_atom_moved_in_this_functional": true, "nearest_atoms_Å": {"B": [2.02, 2.02, 2.06, 2.06], "P": [2.35, 2.36, 2.37, 2.37, 2.37, 2.38]}, "largest_move_of_a_host_atom_Å": 0.12, "the_cell's_moment_μB": 2, "moment_on_the_guest_μB": 1.16, "highest_filled_orbital": {"eV": -0.15, "percent_on_the_guest": 58}, "lowest_empty_orbital": {"eV": 0.39, "percent_on_the_guest": 55}}, "+1": {"no_atom_moved_in_this_functional": true, "nearest_atoms_Å": {"B": [1.99, 1.99, 2.08, 2.08], "P": [2.35, 2.36, 2.36, 2.36, 2.36, 2.36]}, "largest_move_of_a_host_atom_Å": 0.12, "the_cell's_moment_μB": 1, "moment_on_the_guest_μB": 0.61, "highest_filled_orbital": {"eV": 0.19, "percent_on_the_guest": 54}, "lowest_empty_orbital": {"eV": 0.83, "percent_on_the_guest": 54}}, "0": {"no_atom_moved_in_this_functional": true, "nearest_atoms_Å": {"B": [2.01, 2.01, 2.06, 2.06], "P": [2.34, 2.34, 2.34, 2.35, 2.35, 2.37]}, "largest_move_of_a_host_atom_Å": 0.09, "the_cell's_moment_μB": 0, "highest_filled_orbital": {"eV": 0.51, "percent_on_the_guest": 52}, "lowest_empty_orbital": {"eV": 1.6, "percent_on_the_guest": 58}}}}, "HSE06": {"moments_and_shares": "Hirshfeld's and Voronoi's, in our DFT code", "by_charge": {"+2": {"nearest_atoms_Å": {"B": [2.06, 2.07, 2.08, 2.08], "P": [2.36, 2.36, 2.38, 2.38, 2.38, 2.41]}, "largest_move_of_a_host_atom_Å": 0.13, "the_cell's_moment_μB": 4, "moment_on_the_guest_μB": 2.69, "highest_filled_orbital": {"eV": -0.2, "percent_on_the_guest": 30}, "lowest_empty_orbital": {"eV": 1.26, "percent_on_the_guest": 40}}, "+1": {"nearest_atoms_Å": {"B": [1.98, 1.98, 2.09, 2.1], "P": [2.35, 2.36, 2.36, 2.36, 2.36, 2.36]}, "largest_move_of_a_host_atom_Å": 0.13, "the_cell's_moment_μB": 1, "moment_on_the_guest_μB": 0.71, "highest_filled_orbital": {"eV": 0.08, "percent_on_the_guest": 35}, "lowest_empty_orbital": {"eV": 1.63, "percent_on_the_guest": 31}}, "0": {"nearest_atoms_Å": {"B": [2.0, 2.0, 2.05, 2.05], "P": [2.33, 2.35, 2.35, 2.35, 2.35, 2.37]}, "largest_move_of_a_host_atom_Å": 0.09, "the_cell's_moment_μB": 0, "highest_filled_orbital": {"eV": 0.46, "percent_on_the_guest": 35}, "lowest_empty_orbital": {"eV": 2.4, "percent_on_the_guest": 20}}}}, "DD-RSH-CAM": {"moments_and_shares": "Hirshfeld's and Voronoi's, in our DFT code", "by_charge": {"+2": {"nearest_atoms_Å": {"B": [2.08, 2.08, 2.09, 2.09], "P": [2.36, 2.36, 2.38, 2.38, 2.39, 2.41]}, "largest_move_of_a_host_atom_Å": 0.13, "the_cell's_moment_μB": 4, "moment_on_the_guest_μB": 2.9, "highest_filled_orbital": {"eV": -0.42, "percent_on_the_guest": 11}, "lowest_empty_orbital": {"eV": 1.56, "percent_on_the_guest": 37}}, "+1": {"nearest_atoms_Å": {"B": [2.08, 2.08, 2.08, 2.08], "P": [2.35, 2.37, 2.37, 2.37, 2.37, 2.38]}, "largest_move_of_a_host_atom_Å": 0.12, "the_cell's_moment_μB": 5, "moment_on_the_guest_μB": 3.29, "highest_filled_orbital": {"eV": 0.07, "percent_on_the_guest": 27}, "lowest_empty_orbital": {"eV": 2.04, "percent_on_the_guest": 13}}, "0": {"nearest_atoms_Å": {"B": [2.0, 2.0, 2.04, 2.05], "P": [2.33, 2.35, 2.35, 2.35, 2.35, 2.38]}, "largest_move_of_a_host_atom_Å": 0.09, "the_cell's_moment_μB": 0, "highest_filled_orbital": {"eV": 0.35, "percent_on_the_guest": 32}, "lowest_empty_orbital": {"eV": 2.5, "percent_on_the_guest": 10}}}}}, "structure": {"host": {"relaxed_in": "r²SCAN", "relaxed_by": "our DFT code", "cell": {"a": 4.536}, "sites": [["B", "4a", 0, 0, 0], ["P", "4c", 0.25, 0.25, 0.25]], "starting_structure": "a measured one from the Crystallography Open Database"}, "defect_in_r²SCAN": {"supercell_vectors_Å": [[-6.804, 0.0, 6.804], [0.0, 6.804, 6.804], [-6.804, 6.804, 0.0]], "the_16_nearest_atoms_from_the_guest_by_charge_Å": {"+2": [["B", 1.15, -1.14, -1.19], ["B", -1.15, 1.15, -1.19], ["B", 1.2, 1.19, 1.18], ["B", -1.2, -1.19, 1.18], ["P", 0.0, 0.0, 2.35], ["P", -0.02, -2.36, 0.03], ["P", -2.37, -0.02, 0.03], ["P", 0.02, 2.37, 0.03], ["P", 2.37, 0.02, 0.03], ["P", 0.0, 0.0, -2.38], ["B", -1.15, -3.41, -1.14], ["B", 1.15, 3.41, -1.14], ["B", -1.15, -1.15, -3.41], ["B", 1.15, 1.15, -3.41], ["B", -3.42, -1.15, -1.14], ["B", 3.42, 1.15, -1.14]], "+1": [["B", -1.15, 1.14, -1.15], ["B", 1.15, -1.14, -1.16], ["B", 1.21, 1.21, 1.2], ["B", -1.21, -1.21, 1.2], ["P", 0.0, 0.0, 2.35], ["P", -0.04, -2.36, 0.05], ["P", -2.36, -0.04, 0.04], ["P", 0.04, 2.36, 0.05], ["P", 2.36, 0.04, 0.04], ["P", 0.0, 0.0, -2.36], ["B", -1.15, -1.15, -3.39], ["B", 1.15, 1.15, -3.39], ["B", -1.16, -3.41, -1.12], ["B", 1.16, 3.41, -1.12], ["B", -3.42, -1.16, -1.12], ["B", 3.42, 1.16, -1.12]], "0": [["B", 1.16, -1.16, -1.16], ["B", -1.16, 1.17, -1.15], ["B", 1.18, 1.18, 1.2], ["B", -1.18, -1.18, 1.21], ["P", 0.0, 0.0, -2.34], ["P", -2.34, -0.01, 0.01], ["P", 2.34, 0.02, 0.01], ["P", -0.02, -2.35, 0.01], ["P", 0.01, 2.35, 0.01], ["P", 0.0, 0.0, 2.37], ["B", -1.15, -1.15, -3.39], ["B", 1.15, 1.15, -3.39], ["B", -3.41, -1.15, -1.12], ["B", 3.41, 1.15, -1.12], ["B", 1.15, 3.41, -1.13], ["B", -1.15, -3.41, -1.12]]}}}, "notes": {"on all the methods": ["Charges from +4 to −2 were calculated, in a supercell of 54 atoms whose images lie 9.6 Å apart. There, at one mean-value k-point, away from Γ, VASP relaxed 75 defect structures with PBEsol, and then, with r²SCAN, the best at each charge that the defect held. A relaxation stops, often at its first step in the second functional, once it is predicted to gain under 4 meV more in the first or 8 meV in the second (16 after its first step), and that gain is counted. One that runs out of steps may have up to 50 meV left. The size correction (after Kumagai and Oba) uses a static permittivity of 8.8. Of the structures in PBEsol, 40 began from random places, at charges of +2, +1, 0 and −1. Where PBEsol left other forms near the best there, the lowest few were relaxed in r²SCAN too. That stage found no clearly lower state that is counted. At the end the best structure was also tried with the net moment that a hybrid had found in a first pass: 4 μB at +2, 5 μB at +1 and 3 μB at −1. Each was relaxed in r²SCAN in the first supercell and, if it was sound there, in the larger one, which decides. At +2, +1 and −1 it gave no clearly lower state that is counted in r²SCAN.", "Only its likeliest places and some random ones were calculated, so a lower one may have been missed.", "A guest that takes a host atom's site, and leaves that atom between the others, can count as this defect too, but the search often misses such forms. The values aren't compared with those of the two as separate defects, which may cost less.", "Only the nearest neighbours are listed, so longer bonds may be left out.", "Every value leaves out spin–orbit coupling, which in r²SCAN hardly changes the host's gap.", "The host was relaxed with its symmetry kept. On a coarser k-mesh that both codes took, VASP's gap with the supercell's PAW files differs from our DFT code's in HSE06 by −0.009 eV (−0.5%), and in DD-RSH-CAM by +0.012 eV (+0.6%).", "DD-RSH-CAM's share of exact exchange comes from the electronic permittivity in r²SCAN, and wasn't made self-consistent. Fitted to the screening in the random-phase approximation on r²SCAN's bands, its inverse range is 1.42 Å⁻¹.", "The search can still miss a lower structure. In 91 settled defects of a random sample, twelve further random starting structures at each charge that they held lowered the least energy at some Fermi level by over 0.1 eV in 11, in r²SCAN's first supercell. The median of those falls was 0.4 eV (17% of the gap), and the largest 1.9 eV. Counting unstable charges too, 27 of 424 states fell by over 0.1 eV. This record's values include no such further random structures.", "To scale any error here, 0.1 eV is 5.1% of this crystal's gap in HSE06. The tests and other runs of ours that the methods' notes cite mostly used earlier builds of the programs."], "on r²SCAN": ["Aligned by the mean electrostatic potential, HSE06's valence-band top lies 0.38 eV below r²SCAN's, and its conduction-band bottom 0.14 eV above r²SCAN's, whose gap is 1.44 eV with the supercell's settings. Unless it is said below, a deep level stays put while those edges move, so its depth changes by that edge's shift.", "With r²SCAN, VASP also relaxed the states that are stable or nearly so in a larger supercell, of 128 atoms whose images lie 12.8 Å apart, and corrected them likewise. That changed their energies by −0.10 eV at +2, −0.03 eV at +1, −0.11 eV at 0 and −0.20 eV at −1. In that cell they and the perfect crystal were last relaxed with four k-points in place of one, which by itself changed their energies by up to 0.06 eV. The results include those changes, while the structures and the relaxation that follows a capture are the first cell's. Any other charge takes the change of the nearest one that was repeated. Counting from the valence-band top, the first cell alone gave (+2/+1) at 0.03 eV; (+1/0) at 0.83 eV. A still larger cell might move the formation energy by up to as much again, either way.", "No negative state was found to be stable in the gap (though the crossing (0/−1) lies only 0.01 eV inside the conduction band).", "At a charge of +2, with two unpaired electrons and 70% of the atoms' spin on one Cr, it has 4 B at 2.02 to 2.06 Å and 6 P at 2.35 to 2.38 Å. At a charge of +1, with one unpaired electron and 66% of the atoms' spin on one Cr, it has 4 B at 1.99 to 2.08 Å and 6 P at 2.36 Å. At a charge of 0, it has 4 B at 2.01 to 2.06 Å and 6 P at 2.34 to 2.37 Å.", "From its element at 0 K, whatever else that would form, it costs 0.51 eV less.", "At a charge of +1 the defect can capture an electron from the conduction-band bottom, which frees 1.21 eV. The atoms then move, by 0.6 amu^½ Å in mass-weighted distance, and give 0.09 eV to phonons, so the emission peaks at 1.12 eV. By the forces that set off that motion, the phonons' mean energy is 59 meV, and so the Huang–Rhys factor is 1.5. That makes the band 0.17 eV wide at half its height in the cold, and 0.19 eV at 300 K. The two states' parabolas cross 3.5 eV up, which is the classical barrier to capture without light. Any error in HSE06's gap passes into these energies. Stiff modes rule the phonons' mean energy, so the Huang–Rhys factor is a lower bound. This isn't the light of a transition within Cr's own d or f shells, which wasn't calculated. In our tests of an earlier version of this method in GaN, emission peaks were 0.15 to 0.9 eV too low, or 4 to 26% of its gap.", "Where Cr has a partly filled d or f shell, its levels are less sure, since r²SCAN misplaces such a shell. That near the valence-band top, and at so high a charge, (+2/+1) may not lie in the gap at all, given the error of the correction for the cell's size.", "At a charge of +3, where it isn't stable, the last carriers may be the band's own, which only so small a cell holds near the defect. The size correction reaches 3.1 eV in the first supercell, so the energy at a charge of +3 and +2 is less sure. The level (+2/+1) lies inside r²SCAN's own valence band, and would leave the gap if it moved with that edge to HSE06's.", "The chemical potentials rest on energies at 0 K in r²SCAN, by our DFT code, of the elements, the host and any competing phases, each relaxed within its symmetry and searched for lower magnetic states in small cells. Those phases were picked from lists of known and predicted crystals by earlier calculations and learned potentials' estimates, so one may have been missed. Unmeasured cells that seem to be only the host with a little of the guest weren't counted."], "on HSE06": ["Our DFT code then relaxed the perfect cell and 13 of the defect's structures in HSE06, on the same lattice. The perfect cell's atoms hardly moved. The valence-band top is the perfect cell's highest level, moved by HSE06's step from its k-point to the true top, and the gap of 2.0 eV is HSE06's by our DFT code.", "At each structure's end our DFT code searched for a lower electronic state, with the net spin free. The atoms were held in that search, so it can miss a state that is lower only once they have moved. For the states that count it found none more than 0.03 eV lower.", "At a charge of +1 the defect was also relaxed from the structure and spin that it has in DD-RSH-CAM, which gave no clearly lower state that it holds tightly. At a charge of −1 the defect was also relaxed from the structure and spin that it has in DD-RSH-CAM, which gave no clearly lower state that it holds tightly.", "With r²SCAN, VASP also relaxed the states that are stable or nearly so in a larger supercell, of 128 atoms whose images lie 12.8 Å apart, and corrected them likewise. That changed their energies by −0.10 eV at +2, −0.03 eV at +1, −0.11 eV at 0 and −0.20 eV at −1. In that cell they and the perfect crystal were last relaxed with four k-points in place of one, which by itself changed their energies by up to 0.06 eV. HSE06 wasn't run in that cell, and its energies at those charges are given the same changes. Any other charge takes the change of the nearest one that was repeated. But the hybrid's state takes −0.12 eV at +2 instead, which is r²SCAN's change for another of its structures or spins.", "As the Fermi level rises through the gap, the defect's charge goes from +2 to +1, then 0. (+2/+1) lies 0.11 eV above the valence-band top and 1.85 eV below the conduction-band bottom. (+1/0) lies 0.78 eV above the valence-band top and 1.18 eV below the conduction-band bottom. No negative state was found to be stable in the gap (though the crossing (0/−1) lies only 0.10 eV inside the conduction band).", "Counting from the valence-band top, the study from r²SCAN's energies, in the same gap, has (+2/+1) at 0.09 eV; (+1/0) at 0.76 eV.", "At a charge of +2, with four unpaired electrons and 67% of the atoms' spin on one Cr, it has 4 B at 2.07 Å and 6 P at 2.36 to 2.41 Å. At a charge of +1, with one unpaired electron and 68% of the atoms' spin on one Cr, it has 4 B at 1.98 to 2.10 Å and 6 P at 2.36 Å. At a charge of 0, it has 4 B at 2.00 to 2.05 Å and 6 P at 2.33 to 2.37 Å.", "The defect's own relaxation in HSE06 gained 0.02 eV at +3, 0.02 eV at +2, 0.01 eV at +1, 0.01 eV at 0, 0.01 eV at −1 and 0.01 eV at −2.", "At a charge of +1 the defect can capture an electron from the conduction-band bottom, which frees 1.18 eV. The atoms then move, by 0.7 amu^½ Å in mass-weighted distance, and give 0.10 eV to phonons, so the emission peaks at 1.09 eV. By the forces that set off that motion, the phonons' mean energy is 58 meV, and so the Huang–Rhys factor is 1.7. That makes the band 0.18 eV wide at half its height in the cold, and 0.20 eV at 300 K. The two states' parabolas cross 3.1 eV up, which is the classical barrier to capture without light. Any error in HSE06's gap passes into these energies. Stiff modes rule the phonons' mean energy, so the Huang–Rhys factor is a lower bound. This isn't the light of a transition within Cr's own d or f shells, which wasn't calculated. This hybrid's light, as it's calculated here, wasn't checked against measurement.", "Where Cr has a partly filled d or f shell, its levels are less sure, since its starting structures and spins come from semilocal functionals, and a hybrid too can misplace such a shell. That near the valence-band top, and at so high a charge, (+2/+1) may not lie in the gap at all, given the error of the correction for the cell's size."], "on DD-RSH-CAM": ["Our DFT code then relaxed the perfect cell and 13 of the defect's structures in DD-RSH-CAM, on the same lattice. The perfect cell's atoms hardly moved. The valence-band top is the perfect cell's highest level, moved by DD-RSH-CAM's step from its k-point to the true top, and the gap of 2.0 eV is DD-RSH-CAM's by our DFT code. DD-RSH-CAM's share of exact exchange falls from 100% at short range to 11% at long range, which is the inverse of the crystal's electronic permittivity, and is half way between at 0.3 Å.", "At each structure's end our DFT code searched for a lower electronic state, with the net spin free. The atoms were held in that search, so it can miss a state that is lower only once they have moved. At a charge of +2 the state that counts is that search's, with four unpaired electrons, and lies 0.42 eV below the state with two unpaired electrons from which the search began, which is part of its gain on relaxing. At a charge of +1 the state that counts is that search's, with five unpaired electrons, and lies 0.43 eV below the state with one unpaired electron from which the search began, which is part of its gain on relaxing. At a charge of −1 the state that counts is that search's, with three unpaired electrons, and lies 0.13 eV below the state with one unpaired electron from which the search began, which is part of its gain on relaxing.", "At a charge of +1 the defect was also relaxed from the structure and spin that it has in HSE06, which gave no clearly lower state that it holds tightly. At a charge of −1 the defect was also relaxed from the structure and spin that it has in HSE06, which gave no clearly lower state that it holds tightly.", "With r²SCAN, VASP also relaxed the states that are stable or nearly so in a larger supercell, of 128 atoms whose images lie 12.8 Å apart, and corrected them likewise. That changed their energies by −0.10 eV at +2, −0.03 eV at +1, −0.11 eV at 0 and −0.20 eV at −1. In that cell they and the perfect crystal were last relaxed with four k-points in place of one, which by itself changed their energies by up to 0.06 eV. DD-RSH-CAM wasn't run in that cell, and its energies at those charges are given the same changes. Any other charge takes the change of the nearest one that was repeated. But the hybrid's state takes −0.12 eV at +2, −0.12 eV at +1 and −0.16 eV at −1 instead, which is r²SCAN's change for another of its structures or spins.", "As the Fermi level rises through the gap, the defect's charge goes from +2 to +1, then 0. (+2/+1) lies 0.15 eV above the valence-band top and 1.81 eV below the conduction-band bottom. (+1/0) lies 1.49 eV above the valence-band top and 0.47 eV below the conduction-band bottom. No negative state was found to be stable in the gap (though the crossing (0/−1) lies only 0.04 eV inside the conduction band).", "Counting from the valence-band top, the study from r²SCAN's energies, in HSE06's gap of 2.0 eV, has (+2/+1) at 0.09 eV; (+1/0) at 0.76 eV. That puts (+2/+1) 1.87 eV and (+1/0) 1.21 eV below HSE06's conduction-band bottom.", "At a charge of +2, with four unpaired electrons and 72% of the atoms' spin on one Cr, it has 4 B at 2.08 Å and 6 P at 2.36 to 2.41 Å. At a charge of +1, with five unpaired electrons and 66% of the atoms' spin on one Cr, it has 4 B at 2.08 Å and 6 P at 2.35 to 2.38 Å. At a charge of 0, it has 4 B at 2.00 to 2.05 Å and 6 P at 2.33 to 2.38 Å.", "The defect's own relaxation in DD-RSH-CAM gained 0.04 eV at +3, 0.44 eV at +2, 0.45 eV at +1, 0.01 eV at 0, 0.14 eV at −1 and 0.02 eV at −2.", "Where Cr has a partly filled d or f shell, its levels are less sure, since its starting structures and spins come from semilocal functionals, and a hybrid too can misplace such a shell. That near the valence-band top, and at so high a charge, (+2/+1) may not lie in the gap at all, given the error of the correction for the cell's size."]}, "run_times": ["HSE06 single point, with a search for lower states, in our DFT code (54 atoms): 9 s on one H200.", "HSE06 relaxation, with a search for lower states, in our DFT code (54 atoms): 8 s on one H200.", "HSE06 band edges of the host in our DFT code (2 atoms): 10 s on 16 vCPUs (Intel Xeon).", "HSE06 relaxation, with a search for lower states, in our DFT code, 13 runs (55 atoms): 146 to 942 s each on 8 vCPUs (AMD EPYC, Intel Xeon).", "DD-RSH-CAM single point, with a search for lower states, in our DFT code (54 atoms): 14 s on one H200.", "DD-RSH-CAM relaxation, with a search for lower states, in our DFT code (54 atoms): 11 s on one H200.", "DD-RSH-CAM band edges of the host in our DFT code (2 atoms): 12 s on 16 vCPUs (Intel Xeon).", "DD-RSH-CAM relaxation, with a search for lower states, in our DFT code, 13 runs (55 atoms): 317 to 1,546 s each on 8 vCPUs (AMD EPYC, Intel Xeon).", "HSE06 single point, with a search for lower states, in our DFT code (55 atoms): 40 s on 8 vCPUs (AMD EPYC).", "HSE06 single point of a reference in our DFT code (2 atoms): 29 s on 8 vCPUs (AMD EPYC).", "r²SCAN single point, with a search for lower states, in our DFT code, 4 runs (54 to 55 atoms): 20 to 68 s each on 8 vCPUs (AMD EPYC).", "r²SCAN single point of a reference in our DFT code (2 atoms): 8 s on 8 vCPUs (AMD EPYC).", "G₀W₀ of the host in our DFT code (2 atoms): 17 s on 16 vCPUs (Intel Xeon).", "G₀W₀ of a doped supercell in our DFT code (55 atoms): 54 s on 16 vCPUs (Intel Xeon)."]}